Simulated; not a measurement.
{"formula": "MnPtSnO6", "space_group": "P4_2nm", "property": "altermagnetism and spin splitting", "method": {"name": "r²SCAN+U (U = 1.7 eV on Mn)", "program": "dft", "known_error": "Its classing of a given order agreed with a second analysis for all 137 antiferromagnets in our tests, so it is as sure as the calculated order and structure."}, "notes": ["These values belong to the calculated collinear order, which may well not be the real one, and another order would have others.", "In the calculated order, spins are opposed in half of the Mn–Mn pairs at 4.57 Å and in half at 5.65 Å. The real crystal's pattern can be another.", "The values leave out spin–orbit coupling.", "The remaining notes are on the crystal's structure and ground state.", "In our tests on oxides, the gap in r²SCAN with a U missed measured ones by 0.5 eV on average, and was about as often too wide as too narrow.", "r²SCAN+U can choose the wrong magnetic order, or give one to a crystal that really has none."], "values": {"is_altermagnet": false, "largest_spin_moment_within_a_sphere_μB": 2.63, "best_other_order_less_best_altermagnet_meV_per_magnetic_atom": -4.5}, "structure": {"cell": {"a": 4.567, "c": 9.283}, "sites": [["Mn", "2a", 0, 0, 0], ["Pt", "2a", 0, 0, 0.3345], ["Sn", "2a", 0, 0, 0.6676], ["O", "4c", 0.1839, 0.1839, 0.1597], ["O", "4c", 0.1915, 0.1915, 0.8413], ["O", "4c", 0.202, 0.202, 0.4993]], "relaxed_in": "r²SCAN+U (U = 1.7 eV on Mn)", "starting_structure": "a calculated one from the Alexandria database"}, "ground_state": {"method": "r²SCAN+U", "program": "dft", "energy_above_hull_meV_per_atom": 44, "magnetic_order": "antiferromagnetic"}, "notes_on_the_results": {"notes": ["It isn't an altermagnet, since a translation takes one spin's atoms to the other's, which makes the two spins' bands the same at every k-point. Of the orders that were searched, the best altermagnet lies 4.5 meV per Mn higher. That compares the best order of each sort on the structure and k-points of the search's rougher runs, and so leaves out what each gains by relaxing."]}}